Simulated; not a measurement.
{"reaction": "GaH2(NH2) → GaH2 + NH2", "what": "Loss of NH2 from amidodihydridogallium as a radical, in the gas", "ligands": {"NH2": "amido"}, "about": "Each species is calculated as one uncharged molecule in vacuum, in its lowest form found, whatever its form in a real solid, liquid or vapour. Molecules are chosen to fill series, and some have never been made.", "series": ["Loss of NH2 from MH2(NH2) as a radical, in the gas", "Loss of X from GaH2X as a radical, in the gas", "Loss of NH2 from Ga(NH2)Z2 as a radical, in the gas"], "method": {"program": "The DFT code, in Gaussian basis sets, with all electrons and scalar relativity (X2C).", "structures": "Shapes, conformers and spins were searched with the learned potential OrbMol-v2. The lowest few of each spin were then relaxed in PBE0-D3(BJ), which also gave the harmonic vibrations. That used x2c-TZVPPall on C and H, and the energies' basis on other atoms.", "energies": "Single points on those structures, each with a search for lower electronic states, in x2c-TZVPPall (quadruple zeta from K on) with added diffuse functions, and with no counterpoise correction. Open shells are unrestricted, and so is a singlet where that lowers it. Each species has the spin that is lowest in ωB97M-V, which is the main method. ωB97M(2) is a double hybrid.", "CCSD(T)": "On restricted Hartree–Fock orbitals, in x2c-TZVPPall, plus MP2's change on going to x2c-QZVPPall with added diffuse functions. Hf to Hg instead have cc-pwCVTZ-PP and cc-pwCVQZ-PP, with core potentials. The valence is correlated, with any shells just under it, and the rest is frozen. It isn't extrapolated to a complete basis.", "thermal_terms": "An ideal gas at 1 bar, of rigid rotors with PBE0-D3(BJ)'s unscaled harmonic vibrations. The entropy of modes under about 100 cm⁻¹ is damped by Grimme's formula. Only one conformer counts, so entropies and free energies of floppy molecules are rough. All the methods share these terms, and the spin–orbit shift.", "charges_and_bond_orders": "Intrinsic charges and spin populations come from the DFT code's own form of intrinsic atomic orbitals, and bond orders are Wiberg–Mayer indices in similar orbitals.", "spin_orbit_coupling": "Only degenerate radicals' first-order lowering is counted, from their PBE0 orbitals, or for a free atom from the DFT code's built-in PBE atom."}, "check_against_measurements": "This reaction counts as unchecked, as the check had too few cases like it. On 36 measured main-group bond enthalpies (nearly all to H, halogens or alkyls, and none of them to Ga or In), ωB97M-V is off by a mean of 10 kJ/mol (3.1%), and passes the marks that were set beforehand.", "check_of_the_search": "Of 139 random reactions that were searched again, with 2.5 times the effort and other random starts, 0 of 263 species and 2 of 32 saddles came out over 4 kJ/mol lower. The largest fall in a barrier was 41 kJ/mol (13%). The reaction enthalpies moved by a mean of 0.1 kJ/mol (0.04%). That leaves out 1 whose repeat hadn't ended.", "products_less_reactants": {"enthalpy_at_298_K_kJ_per_mol": {"ωB97M-V": 391.5, "PBE0-D3(BJ)": 381.1, "r²SCAN-D4": 375.4, "ωB97M(2)": 400.1, "CCSD(T)": 397.3}, "agreement": "The 5 values agree on its sign. They span 25 kJ/mol, or 6% of ωB97M-V's.", "its_parts_kJ_per_mol": {"ωB97M-V electronic energy": 410.1, "spin–orbit shift": 0.0, "PBE0-D3(BJ) zero-point energy": -25.4, "heating to 298 K": 6.7}, "PBE0-D3(BJ)_entropy_at_298_K_J_per_mol_K": 156, "ωB97M-V_Gibbs_energy_at_1_bar_kJ_per_mol": {"298 K": 345, "500 K": 314, "700 K": 283}, "D3(BJ)_dispersion's_part_of_PBE0's_value_kJ_per_mol": 3.0}, "the_broken_bond_in_PBE0-D3(BJ)": {"ligand": "NH2", "distances_Å": {"Ga–N": 1.804}, "bond_order": 1.12, "relaxed_force_constant_N_per_m": 385, "ligand's_intrinsic_charge_e": -0.31, "ligand's_Bader_charge_e": -0.55, "electronic_energy_to_part_the_unrelaxed_fragments_kJ_per_mol": 406, "their_relaxation_afterwards_kJ_per_mol": {"the rest": -2, "the ligand": -5}}, "ceilings_on_the_rate": {"method": "A rough ceiling, as no path was searched: the equilibrium constant, times the rate at which the two products would rejoin if every collision of hard spheres 5 Å across did so, and at most kT/h. A barrier to rejoining, a change of spin or the need to line up makes the real rate lower, perhaps by powers of ten. It's the forward rate alone, in the high-pressure limit, so a small molecule at a reactor's pressure can be far slower, and a surface far faster. The rates aren't checked against measurements, and an error of 10 kJ/mol changes one 8-fold at 300 °C. The methods share their entropies, whose error can be tenfold too, and isn't in the spread.", "200 °C": {"log10_of_the_rate_per_s": {"ωB97M-V": -25.1, "PBE0-D3(BJ)": -23.9, "r²SCAN-D4": -23.3, "ωB97M(2)": -26.0, "CCSD(T)": -25.7}, "spread_across_methods_in_powers_of_ten": 2.7, "in_ωB97M-V": {"set_by": "the products' parting", "ΔH_kJ_per_mol": 391, "log10_of_the_prefactor_of_exp(−ΔH/RT)_per_s": 18.2}}, "300 °C": {"log10_of_the_rate_per_s": {"ωB97M-V": -17.6, "PBE0-D3(BJ)": -16.6, "r²SCAN-D4": -16.1, "ωB97M(2)": -18.3, "CCSD(T)": -18.1}, "spread_across_methods_in_powers_of_ten": 2.2, "in_ωB97M-V": {"set_by": "the products' parting", "ΔH_kJ_per_mol": 391, "log10_of_the_prefactor_of_exp(−ΔH/RT)_per_s": 18.0}}, "400 °C": {"log10_of_the_rate_per_s": {"ωB97M-V": -12.3, "PBE0-D3(BJ)": -11.5, "r²SCAN-D4": -11.1, "ωB97M(2)": -13.0, "CCSD(T)": -12.8}, "spread_across_methods_in_powers_of_ten": 1.9, "in_ωB97M-V": {"set_by": "the products' parting", "ΔH_kJ_per_mol": 390, "log10_of_the_prefactor_of_exp(−ΔH/RT)_per_s": 17.9}}}, "species": [{"species": "GaH2(NH2)", "name": "amidodihydridogallium", "formula": "H4GaN", "spin": "singlet", "starts_relaxed": {"by the learned potential": 24, "by DFT, until clearly higher": 3}, "in_PBE0-D3(BJ)": {"bonds_to_the_centre": [{"ligand": "H", "count": 2, "distances_Å": {"Ga–H": 1.545}, "bond_order": 0.94, "relaxed_force_constant_N_per_m": 235, "ligand's_intrinsic_charge_e": -0.16}, {"ligand": "NH2", "count": 1, "distances_Å": {"Ga–N": 1.804}, "bond_order": 1.12, "relaxed_force_constant_N_per_m": 385, "ligand's_intrinsic_charge_e": -0.31}], "angles_degrees": {"H–Ga–H": [127], "H–Ga–N": [117]}, "centre's_charge_e": {"intrinsic": 0.64, "Bader": 1.32}, "dipole_moment_D": 0.82, "highest_filled_level_eV": -7.45, "orbital_gap_eV": 6.63, "zero_point_energy_kJ_per_mol": 102.2, "entropy_at_298_K_J_per_mol_K": 264, "strongest_harmonic_infrared_bands_[cm⁻¹,km/mol]": [[304, 198], [623, 48], [694, 152], [772, 86], [2015, 294]], "atoms_Å": "Ga 0.000 0.000 0.000; H 0.080 -1.301 -0.830; H 1.064 1.118 0.080; N -1.495 0.239 0.981; H -1.666 1.041 1.562; H -2.258 -0.414 1.014"}}, {"species": "GaH2", "name": "gallium dihydride", "formula": "H2Ga", "spin": "doublet", "⟨S²⟩_in_ωB97M-V": 0.752, "starts_relaxed": {"by the learned potential": 8, "by DFT, until clearly higher": 3}, "in_PBE0-D3(BJ)": {"bonds_to_the_centre": [{"ligand": "H", "count": 2, "distances_Å": {"Ga–H": 1.58}, "bond_order": 0.95, "relaxed_force_constant_N_per_m": 196, "ligand's_intrinsic_charge_e": -0.14}], "angles_degrees": {"H–Ga–H": [121]}, "centre's_charge_e": {"intrinsic": 0.29, "Bader": 0.75}, "centre's_intrinsic_spin_population": 0.84, "dipole_moment_D": 0.19, "highest_filled_level_eV": -5.59, "orbital_gap_eV": 3.2, "zero_point_energy_kJ_per_mol": 26.4, "entropy_at_298_K_J_per_mol_K": 225, "strongest_harmonic_infrared_bands_[cm⁻¹,km/mol]": [[737, 116], [1803, 93], [1872, 370]], "atoms_Å": "Ga 0.000 0.000 0.000; H -1.482 -0.367 0.408; H 0.833 -0.936 -0.963"}}, {"species": "NH2", "name": "aminyl radical", "formula": "H2N", "smiles": "[NH2]", "spin": "doublet", "⟨S²⟩_in_ωB97M-V": 0.753}], "run_times": ["search over shapes, conformers and spins, with the learned potential OrbMol-v2, 3 runs (3 to 6 atoms): 13 to 20 s each on 4 vCPUs (AMD EPYC, Intel Xeon).", "PBE0-D3(BJ) relaxations and vibrations, in the DFT code, 3 runs (3 to 6 atoms): 11 to 83 s each on 4 vCPUs (AMD EPYC).", "single points in four functionals, with PBE0's charges and bond orders, in the DFT code, 3 runs (3 to 6 atoms): 13 to 26 s each on 4 vCPUs (AMD EPYC).", "CCSD(T) in a triple-zeta basis, and MP2 in a quadruple-zeta one, in the DFT code (6 atoms): 10 s on 8 vCPUs (AMD EPYC).", "CCSD(T) in a triple-zeta basis, and MP2 in a quadruple-zeta one, in the DFT code, 2 runs (3 atoms): 6 to 11 s each on 4 vCPUs (AMD EPYC).", "PBE0-D3(BJ) single points of the two unrelaxed fragments, in the DFT code (3 atoms): 9 s on 4 vCPUs (AMD EPYC)."]}